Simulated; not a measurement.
{"material": "amorphous SiO₂/largely crystalline HfO₂ with an oxide layer of 50% Ag and 50% Tl", "family": "dipole layers between amorphous silica and largely crystalline hafnia", "design": {"dopant": "Ag", "codopant": "Tl", "share": 50}, "added_cations_1e14_per_cm2": {"Ag": 3.63, "Tl": 3.63}, "method": "Learned potentials made this structure. NEP89 quenched the two films, and PET-MAD relaxed them, and then, with every mass set to 25 u, melted the middle of the stack at 5000 K, held it at 3200 K for 4.5 ps, cooled it to 1400 K in 9 ps and then to 100 K, and relaxed it. r²SCAN at 500 eV (PAW, Γ point, dipole correction) then relaxed it for up to 12 steps, towards 0.12 eV/Å. Atoms tagged 0 stayed where the potentials put them, and those tagged 2 moved as one body. The undoped stacks' and crystalline oxides' values were calculated beforehand in the DFT code, with the same PAW files. A threshold shift is the vacuum step of a blank, which is the same stack with a layer of HfO₂, less this stack's.", "check_against_measurements": "This method missed its check: for six elements, differences between mean shifts were 0.32 V off, where 0.25 was allowed and predicting no change gives 0.44. That supports a large change's direction, and not its size. The other quantities are unchecked. No measured shift was compared for Ag. No measured shift was compared for Tl.", "limits": "There is no silicon channel, gate metal or fixed charge, and the layer was put at the interface by hand. The potentials have no explicit long-range electrostatics. PET-MAD's energies favour large dipoles more than r²SCAN's do, so it probably exaggerates differences between layers. The slab's free faces can set its gap. The melt's height is fixed by an assumed volume for each oxide, which the added thickness mostly repeats.", "note": "This is one small glass. Its step scatters from glass to glass by 0.6 to 1.2 V, depending on the layer, so only the mean of many is a prediction. A state's shares are as the DFT code divides it among the atoms, and another division would give other shares.", "zero_of_the_shifts": "The blank only adds HfO₂ to HfO₂, which should shift nothing, yet its vacuum step lies 0.26 ± 0.05 V from that of the stack with no layer, for an unknown cause. So the zero of these shifts is unsure by about that much, and those from the blank were mostly more negative than the measured ones.", "threshold_shift_of_all_cells_V": {"mean": -0.949, "standard_error": 0.081, "cells": 123, "mean_from_the_stack_with_no_layer": -0.672}, "r2SCAN": {"vacuum_step_hafnia_less_silica_eV": -1.438, "slab_gap_eV": 2.733, "highest_filled_state_shares": {"Si": 0.01, "O": 0.4, "Hf": 0.02, "Tl": 0.03, "Ag": 0.54}, "lowest_empty_state_shares": {"Si": 0.02, "O": 0.32, "Hf": 0.05, "Tl": 0.33, "Ag": 0.28}, "threshold_shift_V": -0.035, "largest_force_left_eV_per_angstrom": 0.064, "dopants": {"Ag": {"effective_coordination_number": 2.23, "oxygen_bond_angstrom": 2.164, "share_of_its_oxygens_on_Si": 0.5, "share_of_its_oxygens_on_Hf": 0.5}, "Tl": {"effective_coordination_number": 3.7, "oxygen_bond_angstrom": 2.722, "share_of_its_oxygens_on_Si": 0.23, "share_of_its_oxygens_on_Hf": 0.85}}, "Si_O_Si_bridges": 47, "oxygens_on_one_Si": 3, "O_O_bonds": 0}, "structure_from_the_learned_potentials": {"cell_angstrom": [10.5, 10.5, 29.0], "elements": "Si Si O O O O O Si O O Si O O O Si O O O Si O O Si Si O O O O Si O O O O Si O Si O Si O Si O O O O O Si O Si Si Si O O Si Si O O O O O O Si O O O O O Si O Si Si O Si O O O O Hf O Hf Hf Hf O O O O O O Hf Hf Hf O O O Hf Hf Hf O O O O O Hf O O O O Hf Hf O O Hf O Hf O O O Hf Hf O O O Hf Hf O O Hf O Hf Hf O Hf O Hf O O O O O O O O O O O O Tl O Ag Ag Tl Tl Ag O O Tl Ag O", "tags": "000111010100000011001001000110110001111011011111100000000101101100010110222122122112112112122112112122221111222212121212121111222122111111112222111111111111", "positions_angstrom": [[7.484, 8.54, 6.265], [7.099, 0.85, 6.254], [1.597, 6.34, 5.923], [2.633, 10.009, 12.619], [7.184, 7.744, 10.515], [9.611, 8.378, 10.834], [4.735, 9.194, 8.932], [1.722, 8.867, 13.417], [6.748, 2.186, 5.388], [9.515, 3.093, 11.455], [2.865, 2.581, 6.39], [6.34, 3.605, 7.498], [8.898, 7.745, 6.312], [1.711, 3.65, 5.954], [1.023, 4.974, 6.565], [5.766, 0.5, 7.154], [2.976, 5.044, 12.239], [8.758, 3.968, 13.765], [5.43, 6.338, 6.029], [4.28, 2.982, 5.75], [5.417, 5.86, 11.689], [6.027, 9.98, 8.404], [9.657, 0.68, 8.084], [8.167, 5.585, 11.842], [5.428, 6.012, 7.644], [2.886, 7.628, 7.88], [1.308, 4.886, 8.167], [4.419, 4.517, 11.622], [1.472, 6.309, 10.419], [9.919, 5.189, 6.373], [6.79, 10.348, 9.82], [0.275, 5.226, 12.468], [6.574, 5.019, 8.281], [10.076, 2.051, 8.878], [5.82, 3.424, 5.957], [1.465, 3.115, 10.222], [8.181, 9.247, 10.283], [5.114, 3.282, 12.443], [1.645, 5.978, 12.004], [6.456, 7.503, 5.599], [3.126, 1.195, 10.431], [9.919, 4.703, 9.699], [7.07, 8.876, 7.813], [1.915, 7.363, 12.807], [6.912, 6.182, 10.981], [6.67, 4.98, 9.857], [9.298, 4.509, 12.332], [2.277, 10.429, 11.07], [10.038, 9.673, 11.703], [3.097, 2.569, 7.99], [2.08, 8.963, 5.794], [1.762, 10.338, 6.624], [2.645, 7.499, 6.275], [8.332, 1.097, 7.274], [2.472, 10.2, 8.068], [7.482, 9.965, 5.454], [10.321, 6.966, 8.324], [2.57, 9.02, 10.294], [4.007, 6.961, 5.586], [0.519, 5.81, 9.23], [0.671, 0.202, 11.059], [2.395, 1.121, 5.87], [9.18, 9.99, 9.076], [4.009, 3.772, 10.174], [0.201, 0.15, 6.954], [9.241, 6.435, 7.202], [7.943, 5.784, 7.894], [10.349, 3.15, 10.035], [3.154, 8.936, 8.802], [0.149, 9.303, 13.162], [2.916, 2.672, 9.636], [5.884, 4.93, 5.301], [5.63, 4.209, 21.682], [5.632, 7.71, 21.676], [8.158, 0.716, 21.876], [0.356, 7.619, 19.515], [8.155, 7.714, 21.873], [4.373, 0.709, 23.26], [5.485, 0.671, 19.615], [9.623, 4.212, 23.271], [2.903, 7.706, 21.867], [6.748, 7.765, 17.995], [6.87, 4.18, 18.126], [0.383, 0.722, 21.678], [4.218, 7.244, 17.767], [1.563, 5.92, 20.076], [4.375, 4.207, 23.265], [8.081, 2.442, 18.218], [2.871, 5.917, 18.456], [5.663, 2.461, 23.639], [9.25, 7.999, 18.345], [0.379, 4.21, 21.688], [9.624, 7.713, 23.26], [8.083, 6.046, 18.338], [0.168, 4.219, 19.541], [3.224, 2.455, 23.694], [1.1, 9.482, 19.978], [9.553, 2.499, 19.634], [0.415, 9.464, 23.622], [6.699, 0.696, 17.957], [1.792, 9.46, 22.155], [0.381, 7.708, 21.678], [2.907, 0.712, 21.869], [3.225, 9.457, 23.68], [7.981, 5.944, 16.274], [0.413, 0.853, 19.491], [5.44, 4.173, 19.517], [8.432, 2.511, 16.219], [8.474, 5.968, 23.693], [9.627, 0.713, 23.263], [5.634, 0.72, 21.68], [1.788, 2.46, 22.168], [9.556, 5.94, 19.764], [5.663, 9.46, 23.627], [4.127, 4.36, 17.91], [7.04, 5.962, 22.165], [2.802, 2.658, 17.968], [8.155, 4.213, 21.885], [0.354, 5.098, 15.375], [3.225, 5.962, 23.691], [5.315, 7.633, 19.475], [7.042, 9.464, 22.163], [1.568, 4.272, 18.04], [9.354, 4.306, 17.872], [7.866, 9.472, 18.309], [6.772, 2.434, 20.016], [4.372, 7.707, 23.255], [1.787, 5.957, 22.167], [8.476, 9.463, 23.691], [9.1, 4.416, 15.748], [0.414, 5.964, 23.639], [7.039, 2.463, 22.17], [4.468, 9.48, 19.5], [1.558, 1.04, 17.863], [7.024, 9.522, 20.051], [4.295, 2.235, 19.274], [6.76, 5.975, 19.954], [3.246, 2.298, 16.04], [9.304, 0.386, 18.302], [1.599, 2.532, 20.005], [8.476, 2.462, 23.699], [5.663, 5.961, 23.632], [0.415, 2.459, 23.642], [2.904, 4.208, 21.882], [7.548, 1.739, 13.927], [8.505, 10.284, 11.663], [4.286, 2.722, 14.285], [1.076, 7.056, 15.7], [3.502, 9.519, 16.905], [5.454, 5.968, 15.806], [5.994, 1.53, 11.184], [1.974, 8.942, 14.987], [4.24, 5.918, 19.957], [0.66, 0.792, 15.53], [1.882, 3.755, 15.288], [1.514, 7.364, 17.954]]}, "structure_after_r2SCAN": {"cell_angstrom": [10.5, 10.5, 29.0], "elements": "Si Si O O O O O Si O O Si O O O Si O O O Si O O Si Si O O O O Si O O O O Si O Si O Si O Si O O O O O Si O Si Si Si O O Si Si O O O O O O Si O O O O O Si O Si Si O Si O O O O Hf O Hf Hf Hf O O O O O O Hf Hf Hf O O O Hf Hf Hf O O O O O Hf O O O O Hf Hf O O Hf O Hf O O O Hf Hf O O O Hf Hf O O Hf O Hf Hf O Hf O Hf O O O O O O O O O O O O Tl O Ag Ag Tl Tl Ag O O Tl Ag O", "tags": "000111010100000011001001000110110001111011011111100000000101101100010110222122122112112112122112112122221111222212121212121111222122111111112222111111111111", "positions_angstrom": [[7.484, 8.54, 6.265], [7.099, 0.85, 6.254], [1.597, 6.34, 5.923], [2.67, 10.013, 12.624], [7.253, 7.752, 10.503], [9.67, 8.376, 10.832], [4.735, 9.194, 8.932], [1.784, 8.85, 13.427], [6.748, 2.186, 5.388], [9.536, 3.112, 11.463], [2.865, 2.581, 6.39], [6.34, 3.605, 7.498], [8.898, 7.745, 6.312], [1.711, 3.65, 5.954], [1.023, 4.974, 6.565], [5.766, 0.5, 7.154], [3.051, 5.041, 12.201], [9.016, 4.05, 13.826], [5.43, 6.338, 6.029], [4.28, 2.982, 5.75], [5.425, 5.945, 11.612], [6.027, 9.98, 8.404], [9.657, 0.68, 8.084], [8.163, 5.573, 11.878], [5.428, 6.012, 7.644], [2.886, 7.628, 7.88], [1.308, 4.886, 8.167], [4.486, 4.559, 11.532], [1.545, 6.314, 10.376], [9.919, 5.189, 6.373], [6.818, 10.341, 9.81], [0.321, 5.29, 12.382], [6.574, 5.019, 8.281], [10.076, 2.051, 8.878], [5.82, 3.424, 5.957], [1.472, 3.119, 10.219], [8.23, 9.243, 10.28], [5.336, 3.354, 12.232], [1.729, 5.987, 11.964], [6.456, 7.503, 5.599], [3.134, 1.211, 10.427], [9.935, 4.718, 9.709], [7.07, 8.876, 7.813], [1.974, 7.369, 12.771], [6.949, 6.195, 10.967], [6.71, 4.98, 9.854], [9.366, 4.554, 12.318], [2.304, 10.44, 11.081], [10.085, 9.654, 11.728], [3.097, 2.569, 7.99], [2.08, 8.963, 5.794], [1.762, 10.338, 6.624], [2.645, 7.499, 6.275], [8.332, 1.097, 7.274], [2.472, 10.2, 8.068], [7.482, 9.965, 5.454], [10.321, 6.966, 8.324], [2.578, 9.033, 10.295], [4.007, 6.961, 5.586], [0.538, 5.822, 9.23], [0.694, 0.204, 11.08], [2.395, 1.121, 5.87], [9.198, 9.978, 9.063], [4.011, 3.809, 10.113], [0.201, 0.15, 6.954], [9.241, 6.435, 7.202], [7.943, 5.784, 7.894], [10.361, 3.158, 10.032], [3.154, 8.936, 8.802], [0.202, 9.29, 13.19], [2.925, 2.682, 9.63], [5.884, 4.93, 5.301], [6.698, 4.193, 21.569], [6.7, 7.694, 21.563], [9.225, 0.7, 21.764], [1.434, 7.605, 19.398], [9.222, 7.698, 21.76], [5.441, 0.693, 23.147], [6.54, 0.636, 19.503], [10.691, 4.196, 23.158], [3.971, 7.69, 21.754], [7.817, 7.749, 17.895], [7.917, 4.165, 18.003], [1.45, 0.706, 21.565], [5.294, 7.191, 17.651], [2.637, 5.909, 19.956], [5.442, 4.191, 23.152], [9.137, 2.408, 18.156], [3.948, 5.879, 18.344], [6.731, 2.445, 23.526], [10.315, 8.008, 18.278], [1.447, 4.194, 21.576], [10.691, 7.696, 23.147], [9.159, 6.046, 18.248], [1.236, 4.194, 19.416], [4.292, 2.439, 23.581], [2.18, 9.457, 19.866], [10.625, 2.482, 19.551], [1.483, 9.448, 23.51], [7.742, 0.673, 17.846], [2.859, 9.444, 22.042], [1.449, 7.692, 21.565], [3.975, 0.696, 21.756], [4.292, 9.441, 23.568], [9.066, 5.98, 16.206], [1.472, 0.826, 19.389], [6.508, 4.155, 19.409], [9.401, 2.415, 16.138], [9.541, 5.951, 23.58], [10.694, 0.697, 23.15], [6.702, 0.704, 21.567], [2.855, 2.444, 22.055], [10.642, 5.919, 19.644], [6.73, 9.444, 23.514], [5.187, 4.322, 17.826], [8.107, 5.946, 22.052], [3.868, 2.617, 17.9], [9.222, 4.197, 21.772], [1.222, 4.783, 15.019], [4.292, 5.946, 23.578], [6.367, 7.622, 19.344], [8.11, 9.448, 22.05], [2.624, 4.245, 17.909], [10.396, 4.254, 17.757], [8.905, 9.458, 18.174], [7.849, 2.418, 19.904], [5.44, 7.691, 23.142], [2.855, 5.941, 22.054], [9.544, 9.447, 23.578], [9.971, 4.32, 15.634], [1.481, 5.948, 23.526], [8.107, 2.447, 22.057], [5.516, 9.468, 19.328], [2.598, 1.014, 17.767], [8.094, 9.516, 19.934], [5.367, 2.216, 19.21], [7.828, 5.956, 19.843], [4.364, 2.239, 16.023], [10.35, 0.379, 18.212], [2.664, 2.514, 19.896], [9.543, 2.446, 23.586], [6.731, 5.945, 23.519], [1.483, 2.443, 23.529], [3.971, 4.192, 21.769], [8.025, 1.711, 14.018], [8.549, 10.266, 11.669], [5.122, 2.72, 14.177], [1.667, 6.79, 15.72], [4.162, 9.312, 16.718], [6.565, 5.847, 15.691], [6.184, 1.612, 11.08], [2.107, 8.88, 14.987], [5.302, 5.901, 19.86], [1.354, 0.821, 15.543], [2.771, 3.486, 15.255], [2.579, 7.335, 17.806]]}, "run_times": ["melt and quench of 2 cells with the learned potential PET-MAD, 64 runs (156 atoms): 1,989 to 6,281 s each on 4 vCPUs (AMD EPYC, Intel Xeon).", "r²SCAN relaxation, 124 runs (156 atoms): 122 to 889 s each on 16 vCPUs (AMD EPYC, Intel Xeon).", "HSE06 single point, 4 runs (156 atoms): 450 to 810 s each on 16 vCPUs (AMD EPYC, Intel Xeon)."]}